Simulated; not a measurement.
{"formula": "CuAlSnSe4", "space_group": "I-4", "property": "lattice thermal conductivity", "of": {"temperature_K": 300}, "method": {"name": "the phonons' Boltzmann equation with three-phonon, four-phonon and isotope scattering, and wave-like tunnelling between branches, on forces from r²SCAN+rVV10", "program": "The DFT code, phono3py 4.13 and FourPhonon 1.3, with our own scripts for the force constants", "known_error": "In our test of r²SCAN near 300 K on 44 crystals that are bonded in three dimensions, it lay typically 13% above single crystals' measured values and 50% above polycrystals', and one in ten was off by a factor of 2."}, "notes": ["The crystal is taken as perfectly ordered, and any mixing of its elements on one kind of site, as in a solid solution, would usually lower the conductivity, and greatly if their masses differ widely.", "The conductivity is a mean over directions, for the perfect lattice as it is at 0 K, whether or not that survives to this temperature.", "The force constants were fitted to the forces in 206 randomly displaced supercells, with Born charges found by perturbation theory with r²SCAN.", "The strongest bonds set the cubic forces' share, which says little of a loosely held atom.", "The carriers' medians are weighted by the heat that each mode carries, and that of the free path needn't be the product of the other two. These medians follow whichever modes still carry the heat, so more scattering can raise them.", "Branches are counted from the lowest at each wavevector.", "The phonons' mesh has 1,210 wavevectors, and a listed mode's share of the heat is that of all its equivalent wavevectors together. The modes nearest Γ also stand for the longer waves that the mesh misses, so their shares, and those of the lowest frequencies, depend on the mesh.", "Tunnelling between branches is in the conductivity, and is left out of the shares of the heat and of the medians.", "The grains' walls are taken to scatter every phonon. The values by axis within one grain include tunnelling.", "Wavevectors q are in the reciprocal axes of the conventional cell.", "The values leave out spin–orbit coupling.", "The remaining notes are on the crystal's structure and ground state.", "r²SCAN+rVV10 puts Cu's and Ag's filled d levels too high, so such a compound's gap is typically 0.6 to 1.1 eV too narrow, and can close."], "values": {"conductivity_W_per_m_K": 5.1, "conductivity_by_axis_W_per_m_K": {"a": 4.6, "b": 4.6, "c": 6.0}, "isotopically_pure_conductivity_W_per_m_K": 5.2, "conductivity_in_100_nm_grains_W_per_m_K": 2.5, "conductivity_by_axis_within_one_100_nm_grain_W_per_m_K": {"a": 2.4, "b": 2.4, "c": 2.8}, "frequency_below_which_heat_is_carried_in_100_nm_grains_cm-1": {"50%": 42, "90%": 73}, "percent_of_heat_by_the_lowest_three_branches_in_100_nm_grains": 85, "lattice_thermal_diffusivity_mm2_per_s": 3.2, "isochoric_heat_capacity_MJ_per_m3_K": 1.58, "heat_carriers": {"median_free_path_nm": 98, "median_speed_km_per_s": 2.0, "median_lifetime_ps": 44, "percent_of_heat_capacity_that_carries_half_the_heat": 0.84}, "frequency_below_which_heat_is_carried_cm-1": {"50%": 33, "90%": 59}, "percent_of_heat_by_frequency_cm-1": {"0 to 20": 22, "20 to 30": 21, "30 to 40": 21, "40 to 50": 20, "50 to 60": 7, "60 to 70": 3, "70 to 80": 2, "over 80": 4}, "percent_of_heat_by_branch": {"1": 36, "2": 31, "3": 25, "4": 1, "5": 2, "6": 2, "7 to 21": 3}, "modes_that_carry_the_most_heat": [{"branch": 3, "at": "q = (1/11, 0, 1/5)", "equivalent_wavevectors": 8, "frequency_cm-1": 31, "speed_km_per_s": 3.6, "lifetime_ps": 57, "percent_of_heat": 3.8}, {"branch": 3, "at": "q = (0, 0, 1/5)", "equivalent_wavevectors": 2, "frequency_cm-1": 21, "speed_km_per_s": 3.5, "lifetime_ps": 190, "percent_of_heat": 3.7}, {"branch": 3, "at": "q = (1/11, 0, 0)", "equivalent_wavevectors": 4, "frequency_cm-1": 18, "speed_km_per_s": 3.3, "lifetime_ps": 120, "percent_of_heat": 3.7}, {"branch": 1, "at": "q = (1/11, 0, 1/5)", "equivalent_wavevectors": 8, "frequency_cm-1": 14, "speed_km_per_s": 1.7, "lifetime_ps": 220, "percent_of_heat": 3.3}, {"branch": 2, "at": "q = (1/11, 0, 0)", "equivalent_wavevectors": 4, "frequency_cm-1": 14, "speed_km_per_s": 2.5, "lifetime_ps": 170, "percent_of_heat": 3.0}, {"branch": 1, "at": "q = (1/11, 0, 0)", "equivalent_wavevectors": 4, "frequency_cm-1": 13, "speed_km_per_s": 2.4, "lifetime_ps": 180, "percent_of_heat": 2.7}, {"branch": 2, "at": "q = (1/11, 0, 1/5)", "equivalent_wavevectors": 8, "frequency_cm-1": 21, "speed_km_per_s": 2.5, "lifetime_ps": 77, "percent_of_heat": 2.5}, {"branch": 2, "at": "q = (1/11, 1/11, 1/5)", "equivalent_wavevectors": 8, "frequency_cm-1": 19, "speed_km_per_s": 2.0, "lifetime_ps": 110, "percent_of_heat": 2.0}], "heat_capacity_weighted_anharmonic_linewidth_percent_of_frequency": 1.3, "cubic_forces_at_classical_thermal_displacements_percent_of_harmonic": 19, "four_phonon_percent_of_heat_carrying_phonons_scattering": 10, "tunnelling_percent_of_conductivity": 1}, "structure": {"cell": {"a": 5.561, "c": 11.12}, "sites": [["Cu", "2a", 0, 0, 0], ["Al", "2b", 0, 0, 0.5], ["Sn", "2c", 0, 0.5, 0.25], ["Se", "8g", 0.2257, 0.2719, 0.6244]], "relaxed_in": "r²SCAN+rVV10", "starting_structure": "a calculated one from the Materials Project"}, "ground_state": {"method": "r²SCAN+rVV10", "program": "dft", "energy_above_hull_meV_per_atom": 11, "magnetic_order": "none"}, "notes_on_the_results": {"notes": ["The conductivity would be 13% higher without four-phonon scattering, and 1% lower in the relaxation-time approximation.", "Our own correction for the longest sound waves, which phono3py's mesh samples poorly, gives 14% of the conductivity.", "By the fitted force constants, the lowest optical mode at Γ is 67 cm⁻¹, moving the atoms mostly perpendicular to c, with 49% of its kinetic energy on Se, 36% on Cu and 15% on Sn; and the lowest mode of the waves that double the cell, at q = (1/2, 1/2, 0), is 44 cm⁻¹, with 50% of its kinetic energy on Se, 33% on Sn and 14% on Cu. A mode can be low because its atoms are heavy, so these shares needn't show which atom is held most loosely.", "A separate calculation of its harmonic spectrum, by frozen waves, found no imaginary mode at its own wavevectors."]}, "run_times": {"this_property": ["Drawing of randomly displaced supercells: 2 s on 4 vCPUs (AMD EPYC).", "r²SCAN+rVV10 single point, 184 runs: from 6 s (21 atoms, 18 k-points) to 26 s (35 atoms, 24 k-points) on 16 vCPUs (AMD EPYC), summing to 37 min.", "r²SCAN+rVV10 single point, 26 runs: from 19 s (21 atoms, 9 k-points) to 32 s (28 atoms, 9 k-points) on 4 vCPUs (AMD EPYC), summing to 10 min.", "r²SCAN DFPT permittivity and Born charges with their ground state (7 atoms, 128 k-points, 432-point k-mesh for the density and further k-points of its own for the field's response): 56 s on 16 vCPUs (AMD EPYC).", "phono3py and FourPhonon, phonon Boltzmann transport with three-phonon scattering and randomly sampled four-phonon processes, after a fit of force constants to given forces (7 atoms, 1,210 three-phonon q-points): 3.1 min on 16 vCPUs (AMD EPYC).", "Together these used 12 vCPU-hours."]}}